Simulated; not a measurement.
{"formula": "CoV(PO4)2", "space_group": "P2_1/m", "property": "relaxed structure and formation energy", "method": {"name": "r²SCAN+U (U = 2.3 eV on Co and 1 eV on V)", "program": "dft", "known_error": "On oxides and halides with a U in our tests, it missed measured formation enthalpies by 0.03 eV per atom and volumes by 1% on average. Its competing phases and elements may have used any of our builds. Put on one zero, their energies agreed within 0.13 meV per atom in nine of ten, but about one magnetic run in fifty ended in another state."}, "notes": ["A learned potential took the relaxation's first steps, and DFT finished it. No distortion of lower symmetry was looked for, except any that an order of spins or orbitals brings, so the crystal may be unstable against one.", "The hull is built from a list of measured and predicted phases of these elements, in the same method. Most of those were relaxed by a learned potential and then loosely by DFT, which in a few left the potential's cell as it was.", "The energies of the metals with a U, and of O₂, F₂ and Cl₂, each have a shift that is fitted to measured formation enthalpies.", "A label such as P1 counts that element's sites, in the structure's order.", "The formation energy is relative to Co's fitted energy, V's fitted energy, black P (measured enthalpies usually start from red P or else from white P, which lies higher) and O₂'s fitted energy.", "In our tests on oxides, the gap in r²SCAN with a U missed measured ones by 0.5 eV on average, and was about as often too wide as too narrow.", "r²SCAN+U can choose the wrong magnetic order, or give one to a crystal that really has none."], "caution": "Some of these results are doubtful; see the notes after them.", "values": {"formation_energy_eV_per_atom": -2.28, "energy_above_hull_meV_per_atom": 48, "band_gap_eV": 1.04, "gap_is_direct": false, "least_direct_gap_eV": 1.26, "density_g_per_cm3": 3.62, "volume_Å3_per_atom": 11.45, "magnetic_order": "antiferromagnetic", "kind_of_order_is_decided_in_this_method": false, "net_moment_μB_per_formula_unit": 0.0, "dimensions_of_bonding": 3, "is_polar": false, "nearest_neighbours_Å": {"P–O": 1.49, "V–O": 1.79, "Co–O": 1.98}, "neighbours": {"Co": "6 O at 1.98 to 2.22 Å [CoO₆ octahedron, uneven bonds, angles 67 to 112°]", "V": "6 O at 1.79 to 2.07 Å [VO₆ octahedron, uneven bonds, angles 72 to 110°]", "P1 and P2": "4 O at 1.49 to 1.58 Å", "O1 and O3": "1 P at 1.54 to 1.58 Å and 1 V at 1.79 to 1.85 Å (P–O–V 138 to 150°)", "O2 and O4": "1 P at 1.49 Å and 1 Co at 1.98 to 2.01 Å (P–O–Co 128 to 145°)", "O5 and O6": "1 P at 1.55 to 1.57 Å, 1 V at 1.99 to 2.07 Å and 1 Co at 2.12 to 2.22 Å"}, "shortest_distances_of_other_pairs_Å": {"Co–V": 3.75}, "lowest_mixture_of_other_formulas": [{"formula": "Co(VO)2(PO4)2", "space_group": "P2_1/c", "share_of_atoms": 0.417, "formation_energy_eV_per_atom": -2.382, "structure_is_from": "the Materials Project"}, {"formula": "Co2P2O7", "space_group": "P2_1/c", "share_of_atoms": 0.306, "formation_energy_eV_per_atom": -2.133, "structure_is_from": "the Materials Project"}, {"formula": "VP2O7", "space_group": "P-1", "share_of_atoms": 0.278, "formation_energy_eV_per_atom": -2.462, "structure_is_from": "Alexandria"}], "energy_above_that_mixture_meV_per_atom": 48}, "structure": {"cell": {"a": 4.81, "b": 5.842, "c": 9.783, "beta": 91.32}, "sites": [["Co", "2e", 0.0512, 0.25, 0.2701], ["V", "2e", 0.4714, 0.25, 0.7747], ["P", "2e", 0.5853, 0.25, 0.0935], ["P", "2e", 0.8843, 0.25, 0.5987], ["O", "2e", 0.1952, 0.25, 0.6406], ["O", "2e", 0.2766, 0.25, 0.1035], ["O", "2e", 0.6555, 0.25, 0.9361], ["O", "2e", 0.8503, 0.25, 0.4474], ["O", "4f", 0.2712, 0.5496, 0.3279], ["O", "4f", 0.2679, 0.5407, 0.8395]], "relaxed_in": "r²SCAN+U (U = 2.3 eV on Co and 1 eV on V)", "before_relaxation": {"source": "a calculated one from the Materials Project", "space_group": "P2_1/m", "cell": {"a": 4.892, "b": 5.959, "c": 9.918, "beta": 90.77}, "sites": [["Co", "2e", 0.0365, 0.25, 0.267], ["V", "2e", 0.4816, 0.25, 0.7748], ["P", "2e", 0.5764, 0.25, 0.096], ["P", "2e", 0.9, 0.25, 0.6007], ["O", "2e", 0.2087, 0.25, 0.6402], ["O", "2e", 0.27, 0.25, 0.1055], ["O", "2e", 0.6539, 0.25, 0.9405], ["O", "2e", 0.8656, 0.25, 0.4505], ["O", "4f", 0.2548, 0.5518, 0.3256], ["O", "4f", 0.2789, 0.5436, 0.8364]]}}, "notes_on_the_results": {"notes": ["Through its 6 O, Co shares an edge with 1 P, and corners with 4 V and 4 P. Through its 6 O, V shares an edge with 1 P, and corners with 4 Co and 4 P. Through its 4 O, P1 shares an edge with 1 Co, and corners with 1 Co and 3 V. Through its 4 O, P2 shares an edge with 1 V, and corners with 3 Co and 1 V.", "No other structure of this formula was found to lie lower.", "The magnetic order is undecided, since the lowest states are too close to rank with confidence.", "The gap depends on the order: in r²SCAN+U and on the same k-points, another state, with a net moment of 2.0 μB per formula unit, has a gap that is 0.11 eV narrower.", "Occupations of the d shells' natural orbitals, out of 1 for each spin, with U = 2.3 eV on Co and 1 eV on V: Co, majority 1.00 × 3, 0.99 × 2 and minority 0.99 × 2, 0.12, 0.08, 0.04; V, majority 0.99, 0.32, 0.26 × 2, 0.24 and minority 0.28, 0.26, 0.20, 0.18, 0.10.", "The electrons with a U may settle in several states, and this is the lowest that a search found in this cell.", "The band gap is indirect, from the zone-boundary point k = (0, 0.5, 0.5) to the zone-boundary point k = (0.5, 0.5, −0.5). The least direct gap lies at a point near k = (0.17, 0.5, −0.5). Here k is in the reciprocal axes of the conventional cell."]}, "run_times": {"relaxation_and_ground_state": ["The learned potential PET-OMat, first guess at the structure, which DFT may not use (24 atoms): 12 s on 4 vCPUs (AMD EPYC).", "r²SCAN+U single point, 14 runs (24 atoms): from 10 s (24 k-points, light settings) to 35 s (36 k-points, spin-polarised) on 4 vCPUs (AMD EPYC), summing to 4.9 min.", "r²SCAN+U single point, 14 runs (spin-polarised): from 7 s (48 atoms, 12 k-points, light settings) to 42 s (24 atoms, 144 k-points) on 16 vCPUs, summing to 3.5 min.", "r²SCAN+U search for the lowest filling of the orbitals, 2 runs (24 atoms, 12 k-points, spin-polarised, light settings): 36 s to 8.2 min each on 4 vCPUs (AMD EPYC).", "r²SCAN+U relaxation, 3 runs (24 atoms, spin-polarised): from 36 s (72 k-points, 10 steps) to 56 s (72 k-points, 7 steps) on 16 vCPUs, summing to 2.2 min.", "r²SCAN+U single point with band energies, 3 runs (24 atoms, 144 k-points, spin-polarised): from 30 s (bands at 10 k-points) to 56 s (bands at 95 k-points) on 16 vCPUs (AMD EPYC), summing to 2.0 min.", "Together these used 3.0 vCPU-hours."]}}